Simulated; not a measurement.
{"formula": "CrMnAs", "space_group": "P-62m", "property": "magnetic ground state among collinear orders", "method": {"name": "r²SCAN", "program": "dft", "known_error": "On metals of V to Ni other than oxides and halides in our tests, it told rightly whether a magnet has a net moment or is an antiferromagnet in 82 of 96, made strong magnets' net moments 14% too large on average, and gave moments to 13 of 22 that have no magnetic order. Its competing phases and elements may have used any of our builds. Put on one zero, their energies agreed within 0.13 meV per atom in nine of ten, but about one magnetic run in fifty ended in another state."}, "notes": ["The moments are spins alone, and a site's is that within a sphere whose radius is about 0.4 of its atom's shortest bond.", "A label such as As1 counts that element's sites, in the structure's order.", "The polarisation is averaged over about 0.1 eV.", "Moments that are too large can reverse the polarisation's sign, as they do in iron.", "r²SCAN puts the magnetic metals Cr, Fe and Co too low in energy beside many of their compounds, so one that has been made can seem unstable, most of all where that element is among its competing phases.", "In our tests r²SCAN made most magnetic metals' net moments too large, a few by over half. A weak moment can be several times too large, and even a large one may not be real.", "r²SCAN's large moments on Cr or Mn made several metals' volumes over 5% too large in our tests."], "caution": "Some of these results are doubtful; see the notes after them.", "values": {"magnetic_order": "ferrimagnetic", "kind_of_order_is_decided_in_this_method": true, "net_moment_μB_per_formula_unit": 0.05, "magnetisation_T": 0.012, "site_moments_μB": {"Cr": 3.52, "Mn": -3.6, "As1": -0.06, "As2": -0.04}, "spin_polarisation_at_fermi_level_percent": 82, "list_of_orders": [{"order": "the ground state's order (spins opposed in none of the Mn–Mn pairs at 2.95 Å and all of the Cr–Mn pairs at 2.97 Å)", "energy_meV_per_magnetic_atom": -320}, {"order": "spins opposed in 2/3 of the Mn–Mn pairs at 2.95 Å and 5/9 of the Cr–Mn pairs at 2.97 Å", "energy_meV_per_magnetic_atom": -205}, {"order": "spins opposed in 2/3 of the Mn–Mn pairs at 2.95 Å and 4/9 of the Cr–Mn pairs at 2.97 Å", "energy_meV_per_magnetic_atom": -142}, {"order": "parallel spins", "energy_meV_per_magnetic_atom": 0}]}, "measured": ["Measured on CrMnAs (Cu2Sb type, P4/nmm): ordered moment 0.41 μB (for Cr, M(I) site, mainly Cr).", "Measured on CrMnAs (Cu2Sb type, P4/nmm): ordered moment 3.14 μB (for Mn, M(II) site, mainly Mn)."], "structure": {"cell": {"a": 6.574, "c": 3.801}, "sites": [["Cr", "3f", 0.394, 0, 0], ["Mn", "3g", 0.7412, 0, 0.5], ["As", "1a", 0, 0, 0], ["As", "2d", "1/3", "2/3", 0.5]], "relaxed_in": "r²SCAN", "starting_structure": "a guess, made by putting other elements into another crystal's structure, and relaxing or resizing it with learned potentials"}, "ground_state": {"method": "r²SCAN", "program": "dft", "energy_above_hull_meV_per_atom": 34}, "notes_on_the_results": {"notes": ["By their coarse meshes of k-points, the list's energies can be several meV off.", "Another structure of this formula, one from the Materials Project in space group P4/nmm, lies 6 meV per atom below the crystal.", "Spins are parallel out to 2.95 Å, and opposed in all of the Cr–Mn pairs at 2.97 Å and in none of the Cr–Cr pairs at 3.50 Å.", "This is the lowest state found from 21 collinear starts. The list's distances and energies, per Cr or Mn atom, are from rougher runs with fewer k-points, on one structure close to the final one. With the two compared states relaxed and with the full k-points, this state lies 246 meV per Cr or Mn atom below parallel spins. The list leaves out further states, from −103 up."]}}